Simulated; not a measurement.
{"material": "amorphous SiO₂/largely crystalline HfO₂ with an oxide layer of 75% W and 25% Y", "family": "dipole layers between amorphous silica and largely crystalline hafnia", "design": {"dopant": "Y", "codopant": "W", "share": 75}, "added_cations_1e14_per_cm2": {"W": 5.44, "Y": 1.81}, "method": "Learned potentials made this structure. NEP89 quenched the two films, and PET-MAD relaxed them, and then, with every mass set to 25 u, melted the middle of the stack at 5000 K, held it at 3200 K for 4.5 ps, cooled it to 1400 K in 9 ps and then to 100 K, and relaxed it. r²SCAN at 500 eV (PAW, Γ point, dipole correction) then relaxed it for up to 12 steps, towards 0.12 eV/Å. Atoms tagged 0 stayed where the potentials put them, and those tagged 2 moved as one body. The undoped stacks' and crystalline oxides' values were calculated beforehand in the DFT code, with the same PAW files. A threshold shift is the vacuum step of a blank, which is the same stack with a layer of HfO₂, less this stack's.", "check_against_measurements": "This method missed its check: for six elements, differences between mean shifts were 0.32 V off, where 0.25 was allowed and predicting no change gives 0.44. That supports a large change's direction, and not its size. The other quantities are unchecked. No measured shift was compared for W. Measured with Y alone, in other stacks: −0.14 V for 0.1 nm of its oxide, and −0.22 V for 0.7 nm (Zheng et al., IEEE Transactions on Electron Devices, 2022).", "limits": "There is no silicon channel, gate metal or fixed charge, and the layer was put at the interface by hand. The potentials have no explicit long-range electrostatics. PET-MAD's energies favour large dipoles more than r²SCAN's do, so it probably exaggerates differences between layers. The slab's free faces can set its gap. The melt's height is fixed by an assumed volume for each oxide, which the added thickness mostly repeats.", "note": "This is one small glass. Its step scatters from glass to glass by 0.6 to 1.2 V, depending on the layer, so only the mean of many is a prediction. A state's shares are as the DFT code divides it among the atoms, and another division would give other shares.", "zero_of_the_shifts": "The blank only adds HfO₂ to HfO₂, which should shift nothing, yet its vacuum step lies 0.26 ± 0.05 V from that of the stack with no layer, for an unknown cause. So the zero of these shifts is unsure by about that much, and those from the blank were mostly more negative than the measured ones. This layer's mean shift is negative from the blank and positive from the stack with no layer, so the calculation doesn't show which way it moves a threshold.", "threshold_shift_of_all_cells_V": {"mean": -0.235, "standard_error": 0.076, "cells": 127, "mean_from_the_stack_with_no_layer": 0.027}, "r2SCAN": {"vacuum_step_hafnia_less_silica_eV": -1.823, "slab_gap_eV": 2.959, "highest_filled_state_shares": {"O": 0.96, "Si": 0.0, "Hf": 0.04, "Y": 0.0, "W": 0.0}, "lowest_empty_state_shares": {"O": 0.39, "Si": 0.01, "Hf": 0.04, "Y": 0.01, "W": 0.57}, "threshold_shift_V": 0.23, "largest_force_left_eV_per_angstrom": 0.612, "dopants": {"W": {"effective_coordination_number": 4.38, "oxygen_bond_angstrom": 1.829, "share_of_its_oxygens_on_Si": 0.08, "share_of_its_oxygens_on_Hf": 0.69}, "Y": {"effective_coordination_number": 5.42, "oxygen_bond_angstrom": 2.225, "share_of_its_oxygens_on_Si": 0.17, "share_of_its_oxygens_on_Hf": 0.67}}, "Si_O_Si_bridges": 46, "oxygens_on_one_Si": 4, "O_O_bonds": 0}, "structure_from_the_learned_potentials": {"cell_angstrom": [10.5, 10.5, 30.0], "elements": "O O O Si O Si O Si O O O Si Si O Si O Si O O Si O O O Si Si O O O Si Si O Si O Si O Si O Si O Si O O Si O Si O O O O Si O O O O O O O O O O Si O Si O Si O O O O O Si O O O O O Hf O Hf Hf Hf Hf O O O O Hf O O Hf O O Hf O O Hf O O Hf O O O Hf O O O O Hf O Hf Hf O O O Hf O Hf O Hf O Hf O O Hf O O O O O O O O O O Hf Hf O Hf O Hf O O Hf O O Y O O Y O O O O O W O W O O O O W O O O O W O O O W O W", "tags": "00010110010111000001011011011100011010101001101101001010110000110101000111112111221121212222221222112111212122122211121211122221211211212212211211111111111111111111111111111", "positions_angstrom": [[5.747, 2.725, 7.45], [1.735, 3.892, 5.481], [0.318, 4.396, 7.628], [6.249, 3.047, 8.948], [6.294, 5.914, 7.31], [4.48, 3.109, 11.211], [1.394, 3.85, 9.854], [0.259, 4.372, 6.001], [9.318, 0.576, 5.22], [6.064, 6.067, 13.977], [5.131, 6.697, 5.214], [9.79, 8.774, 11.05], [0.618, 5.03, 9.064], [0.755, 2.207, 11.81], [8.843, 1.992, 5.88], [10.344, 5.91, 5.597], [7.461, 5.685, 8.412], [9.013, 8.357, 5.86], [1.593, 8.544, 7.584], [6.83, 8.044, 10.409], [6.5, 4.325, 5.259], [5.76, 8.906, 9.502], [10.029, 10.179, 11.902], [5.953, 2.95, 5.861], [1.641, 8.006, 9.097], [6.283, 7.944, 11.899], [3.918, 0.04, 8.447], [9.816, 5.396, 10.015], [9.924, 5.747, 11.598], [4.308, 8.963, 8.797], [9.634, 3.344, 5.39], [9.035, 6.769, 6.062], [1.346, 0.962, 8.252], [1.508, 3.634, 11.454], [6.007, 3.311, 11.885], [6.416, 5.857, 5.681], [0.448, 8.704, 9.923], [2.049, 9.017, 6.101], [6.84, 1.87, 9.926], [10.226, 0.905, 8.283], [7.087, 6.567, 9.723], [4.352, 7.884, 7.553], [3.193, 3.701, 6.21], [1.492, 6.391, 9.036], [4.792, 0.97, 12.93], [0.735, 9.336, 5.244], [3.084, 8.408, 9.741], [4.291, 10.062, 13.434], [9.304, 1.963, 7.449], [7.021, 2.011, 11.561], [8.743, 6.346, 7.634], [9.842, 10.011, 7.556], [0.695, 4.884, 12.176], [4.4, 3.028, 5.296], [8.302, 8.794, 10.417], [3.531, 5.275, 6.69], [4.839, 3.525, 9.675], [3.111, 3.825, 11.773], [7.236, 1.981, 5.545], [2.794, 10.474, 6.209], [9.833, 9.723, 5.956], [7.792, 6.409, 5.106], [9.967, 1.257, 11.397], [8.564, 5.176, 12.364], [3.943, 6.858, 6.317], [9.814, 1.117, 9.805], [7.516, 4.09, 8.729], [10.002, 7.349, 11.882], [2.828, 7.73, 5.503], [3.059, 2.506, 7.332], [2.815, 0.906, 7.561], [4.128, 1.542, 11.537], [2.274, 0.173, 21.389], [7.634, 0.427, 17.418], [2.181, 3.387, 21.242], [5.566, 7.647, 17.819], [0.514, 5.496, 24.463], [4.471, 1.557, 19.998], [9.671, 6.774, 16.02], [0.705, 9.687, 20.888], [2.265, 8.161, 23.359], [7.513, 5.497, 24.463], [7.163, 5.873, 19.445], [8.706, 5.024, 15.468], [7.514, 6.749, 22.88], [3.758, 7.496, 15.313], [9.263, 8.16, 23.361], [2.035, 8.069, 21.219], [7.511, 4.025, 23.076], [5.76, 2.909, 23.365], [0.512, 9.276, 23.076], [9.262, 4.349, 24.891], [7.514, 0.245, 24.469], [7.511, 1.498, 22.888], [9.621, 6.409, 17.898], [0.513, 0.244, 24.47], [5.768, 9.598, 24.891], [2.263, 4.347, 24.893], [4.03, 8.943, 17.249], [10.201, 0.344, 17.18], [7.516, 9.278, 23.072], [3.519, 8.999, 19.291], [7.609, 4.097, 20.529], [2.469, 10.168, 16.68], [5.758, 1.541, 24.842], [9.25, 3.017, 21.17], [2.261, 6.789, 24.831], [0.393, 4.299, 20.832], [5.763, 6.792, 24.833], [4.012, 5.497, 24.461], [5.97, 1.776, 18.571], [4.01, 4.024, 23.073], [9.261, 9.596, 24.894], [9.265, 1.539, 24.842], [2.577, 7.07, 19.583], [9.169, 5.46, 20.859], [5.486, 5.654, 18.294], [2.26, 1.537, 24.844], [8.91, 6.994, 19.608], [5.76, 4.351, 24.887], [4.077, 10.252, 20.793], [5.875, 3.448, 21.34], [5.759, 9.162, 21.281], [2.261, 2.906, 23.368], [0.513, 6.748, 22.878], [4.013, 6.749, 22.878], [2.266, 9.595, 24.889], [4.094, 5.744, 19.966], [9.265, 6.79, 24.835], [7.125, 0.86, 19.95], [9.266, 8.308, 21.208], [0.513, 1.497, 22.886], [2.987, 3.28, 18.714], [1.468, 0.672, 18.907], [9.261, 2.909, 23.367], [4.06, 3.679, 20.504], [4.01, 1.498, 22.886], [5.766, 8.161, 23.359], [9.537, 0.252, 20.685], [4.015, 0.244, 24.469], [4.018, 9.277, 23.075], [0.191, 3.203, 18.951], [7.664, 9.784, 20.957], [0.513, 4.024, 23.076], [5.809, 4.868, 16.459], [9.136, 1.448, 18.98], [5.32, 10.305, 18.105], [3.665, 4.65, 15.018], [5.451, 8.322, 13.787], [7.729, 3.044, 18.834], [2.398, 7.637, 17.514], [0.455, 8.748, 18.983], [6.872, 3.625, 14.404], [6.399, 0.838, 12.513], [7.749, 5.528, 13.989], [5.47, 2.258, 16.553], [0.884, 9.548, 17.33], [4.617, 2.208, 14.051], [1.112, 5.949, 15.625], [1.586, 2.461, 16.472], [5.378, 3.737, 18.899], [6.959, 9.261, 17.362], [3.458, 5.468, 17.511], [8.469, 7.155, 14.234], [0.299, 8.506, 16.011], [8.614, 2.043, 11.905], [5.328, 3.488, 15.281], [7.685, 8.72, 19.146], [8.193, 8.234, 16.591], [5.813, 9.235, 15.872], [2.877, 6.039, 15.941], [1.09, 5.816, 19.804], [1.618, 2.343, 18.179]]}, "structure_after_r2SCAN": {"cell_angstrom": [10.5, 10.5, 30.0], "elements": "O O O Si O Si O Si O O O Si Si O Si O Si O O Si O O O Si Si O O O Si Si O Si O Si O Si O Si O Si O O Si O Si O O O O Si O O O O O O O O O O Si O Si O Si O O O O O Si O O O O O Hf O Hf Hf Hf Hf O O O O Hf O O Hf O O Hf O O Hf O O Hf O O O Hf O O O O Hf O Hf Hf O O O Hf O Hf O Hf O Hf O O Hf O O O O O O O O O O Hf Hf O Hf O Hf O O Hf O O Y O O Y O O O O O W O W O O O O W O O O O W O O O W O W", "tags": "00010110010111000001011011011100011010101001101101001010110000110101000111112111221121212222221222112111212122122211121211122221211211212212211211111111111111111111111111111", "positions_angstrom": [[5.747, 2.725, 7.45], [1.735, 3.892, 5.481], [0.318, 4.396, 7.628], [6.277, 3.017, 8.947], [6.294, 5.914, 7.31], [4.527, 2.962, 11.256], [1.475, 3.821, 9.838], [0.259, 4.372, 6.001], [9.318, 0.576, 5.22], [6.7, 6.082, 14.394], [5.131, 6.697, 5.214], [9.788, 8.72, 11.029], [0.658, 4.989, 9.068], [0.81, 2.146, 11.782], [8.843, 1.992, 5.88], [10.344, 5.91, 5.597], [7.461, 5.685, 8.412], [9.013, 8.357, 5.86], [1.593, 8.544, 7.584], [6.835, 8.004, 10.433], [6.5, 4.325, 5.259], [5.73, 8.865, 9.567], [10.059, 10.115, 11.891], [5.953, 2.95, 5.861], [1.635, 7.987, 9.088], [6.357, 7.788, 11.942], [3.918, 0.04, 8.447], [9.839, 5.288, 10.005], [9.957, 5.651, 11.586], [4.303, 8.956, 8.807], [9.634, 3.344, 5.39], [9.035, 6.769, 6.062], [1.346, 0.962, 8.252], [1.566, 3.572, 11.437], [6.052, 3.164, 11.917], [6.416, 5.857, 5.681], [0.431, 8.682, 9.891], [2.049, 9.017, 6.101], [6.92, 1.832, 9.88], [10.226, 0.905, 8.283], [7.091, 6.547, 9.723], [4.352, 7.884, 7.553], [3.193, 3.701, 6.21], [1.498, 6.371, 9.039], [4.965, 0.742, 12.91], [0.735, 9.336, 5.244], [3.069, 8.399, 9.733], [4.524, 9.819, 13.422], [9.304, 1.963, 7.449], [7.103, 1.92, 11.518], [8.743, 6.346, 7.634], [9.842, 10.011, 7.556], [0.778, 4.842, 12.142], [4.4, 3.028, 5.296], [8.286, 8.784, 10.43], [3.531, 5.275, 6.69], [4.87, 3.414, 9.724], [3.163, 3.693, 11.798], [7.236, 1.981, 5.545], [2.794, 10.474, 6.209], [9.833, 9.723, 5.956], [7.792, 6.409, 5.106], [10.018, 1.194, 11.396], [8.669, 4.979, 12.378], [3.943, 6.858, 6.317], [9.828, 1.079, 9.808], [7.516, 4.09, 8.729], [9.985, 7.265, 11.798], [2.828, 7.73, 5.503], [3.059, 2.506, 7.332], [2.815, 0.906, 7.561], [4.188, 1.397, 11.61], [2.821, -0.698, 21.157], [8.101, -0.203, 17.555], [2.703, 2.468, 21.324], [6.19, 7.007, 17.823], [1.014, 4.339, 24.512], [4.982, 0.992, 20.033], [10.24, 6.236, 16.157], [1.209, 8.818, 21.094], [2.765, 7.003, 23.407], [8.013, 4.34, 24.512], [7.544, 5.177, 19.709], [9.02, 4.636, 15.721], [8.015, 5.592, 22.928], [4.178, 6.976, 15.317], [9.764, 7.003, 23.41], [2.446, 7.111, 21.256], [8.012, 2.868, 23.124], [6.261, 1.752, 23.414], [1.013, 8.118, 23.124], [9.762, 3.192, 24.939], [8.015, -0.913, 24.518], [8.012, 0.341, 22.936], [10.144, 5.988, 18.074], [1.014, -0.914, 24.518], [6.268, 8.44, 24.939], [2.764, 3.19, 24.941], [4.57, 8.297, 17.338], [10.987, 0.015, 17.412], [8.016, 8.121, 23.121], [4.144, 8.011, 19.324], [8.083, 3.312, 20.664], [3.099, 9.386, 16.43], [6.258, 0.384, 24.89], [9.724, 2.112, 21.229], [2.762, 5.632, 24.879], [0.922, 3.386, 20.893], [6.263, 5.635, 24.882], [4.512, 4.339, 24.51], [6.5, 1.162, 18.623], [4.51, 2.866, 23.122], [9.762, 8.438, 24.942], [9.765, 0.382, 24.89], [2.97, 6.251, 19.544], [9.72, 4.59, 20.832], [5.921, 5.044, 18.484], [2.761, 0.38, 24.892], [9.25, 6.226, 19.763], [6.261, 3.194, 24.936], [4.672, 9.558, 20.518], [6.348, 2.662, 21.463], [6.244, 8.573, 21.325], [2.761, 1.749, 23.417], [1.013, 5.591, 22.926], [4.514, 5.592, 22.926], [2.766, 8.437, 24.937], [4.554, 5.061, 20.075], [9.766, 5.633, 24.884], [7.606, 0.214, 20.088], [9.715, 7.452, 21.3], [1.013, 0.339, 22.935], [3.532, 2.753, 18.72], [2.76, 0.033, 18.572], [9.762, 1.751, 23.416], [4.545, 2.971, 20.611], [4.51, 0.34, 22.934], [6.266, 7.003, 23.408], [10.066, -0.601, 20.719], [4.516, -0.913, 24.517], [4.518, 8.119, 23.123], [0.814, 2.282, 19.076], [8.151, 9.145, 21.121], [1.014, 2.866, 23.124], [6.226, 4.308, 16.626], [9.646, 0.77, 19.129], [5.703, 9.687, 18.373], [4.148, 4.183, 15.186], [5.623, 8.085, 13.87], [8.266, 2.39, 18.92], [2.785, 7.046, 17.461], [1.229, 8.302, 19.046], [7.209, 3.362, 14.39], [6.532, 0.656, 12.378], [8.198, 5.218, 14.177], [6.046, 1.698, 16.59], [1.555, 9.052, 17.365], [4.932, 1.868, 14.138], [1.562, 5.405, 15.65], [2.233, 2.054, 16.379], [5.948, 3.115, 19.032], [7.486, 8.596, 17.46], [3.931, 5.024, 17.647], [9.333, 6.609, 14.285], [0.691, 8.082, 16.14], [8.679, 1.99, 11.905], [5.773, 3.008, 15.396], [8.172, 8.077, 19.229], [8.684, 7.684, 16.591], [6.237, 8.781, 16.027], [3.309, 5.578, 16.051], [1.669, 4.827, 19.812], [2.283, 1.708, 18.072]]}, "run_times": ["melt and quench of 2 cells with the learned potential PET-MAD, 64 runs (173 atoms): 2,105 to 6,368 s each on 4 vCPUs (AMD EPYC, Intel Xeon).", "r²SCAN relaxation, 128 runs (173 atoms): 142 to 796 s each on 16 vCPUs (AMD EPYC, Intel Xeon).", "HSE06 single point, 4 runs (173 atoms): 520 to 941 s each on 16 vCPUs (AMD EPYC, Intel Xeon)."]}